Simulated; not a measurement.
{"formula": "MnFe2O4", "space_group": "Fd-3m", "property": "relaxed structure and ground state", "method": {"name": "BEEF-vdW", "program": "VASP 6.6.1", "in_general": "The crystal is relaxed with density functional theory in VASP, a plane-wave PAW code, using BEEF-vdW, a nonlocal van der Waals functional that was trained on molecules, solids and surfaces, with spin. DFT starts from a learned potential's guess (PET-MAD or PET-OMat) where that lies near the starting structure, and from the starting structure too where the guess goes far. A few collinear magnetic orders are tried wherever a moment survives, and the relaxation keeps the starting symmetry unless such an order lowers it. All this is at 0 K, for perfectly ordered crystals, without zero-point energy, spin–orbit coupling or a Hubbard U. VASP gives the energies, forces and stresses, and our own optimiser moves the atoms and the cell, with the stress corrected for the finite cutoff.", "caveats": ["The ground state's runs didn't search the filling of the open d or f shell, so a state of lower energy, perhaps with a gap, may have been missed.", "It is calculated as a normal spinel, with all the Mn on the tetrahedral sites. Real samples are partly inverted."]}, "values": {"volume_Å3_per_atom": 11.09, "density_g_per_cm3": 4.93, "formation_energy_eV_per_atom": -1.428, "band_gap_eV": 0.0, "magnetic_order": "ferrimagnetic", "net_spin_moment_μB_per_formula_unit": 5.0, "largest_atomic_spin_moment_μB": 3.71}, "structure": {"origin_choice": 2, "cell": {"a": 8.531}, "sites": [["Mn", "8a", 0.125, 0.125, 0.125], ["Fe", "16d", 0.5, 0.5, 0.5], ["O", "32e", 0.2569, 0.2569, 0.2569]], "relaxed_in": "BEEF-vdW", "starting_structure": "a measured one from the Crystallography Open Database", "before_relaxation": {"space_group": "Fd-3m", "origin_choice": 2, "cell": {"a": 8.498}, "sites": [["Mn", "8a", 0.125, 0.125, 0.125], ["Fe", "16d", 0.5, 0.5, 0.5], ["O", "32e", 0.2639, 0.2639, 0.2639]]}}, "measured": ["The calculation began from the structure of COD 1528316 (Antic et al., The Journal of Physical Chemistry B, 2004)."], "notes_on_the_results": {"notes": ["Relaxed MnFe₂O₄: space group Fd-3m, 14 atoms in the primitive cell, 11.09 Å³ per atom, 4.93 g/cm³", "Neighbours: Mn has 4 O at 1.95 Å [MnO₄ tetrahedron]. Fe has 6 O at 2.08 Å [FeO₆ octahedron, angles 87 to 93°]. O has 1 Mn at 1.95 Å and 3 Fe at 2.08 Å. The shortest Fe–Fe distance is 3.02 Å, Mn–Fe 3.54 Å and Mn–Mn 3.69 Å.", "Formation energy: −1.428 eV per atom, from α-Mn (space group I-43m, taken as ferrimagnetic, unlike the real metal), ferromagnetic bcc Fe (space group Im-3m) and O₂ molecules.", "Magnetism: ferrimagnetic, with a net moment of 5.00 μB per formula unit (μ₀M = 0.751 T). Spins are parallel out to 3.02 Å, and opposed in all of the Fe–Mn pairs at 3.54 Å and in none of the Mn–Mn pairs at 3.69 Å. The moments within atomic spheres, whose radii are about 0.4 of each atom's shortest bond and so grow with it, are Mn −3.40, Fe 3.71, O 0.26 μB.", "This is the lowest state found from 18 collinear starts. On the structure relaxed from parallel spins, rougher runs with fewer k-points give the states these energies in meV per Mn or Fe atom, by the share of pairs that are opposed: this order (none of Fe–Fe at 3.06 Å, all of Fe–Mn at 3.58 Å and none of Mn–Mn at 3.74 Å), −298; half of Fe–Fe at 3.06 Å, 3/4 of Fe–Mn at 3.58 Å and none of Mn–Mn at 3.74 Å, −254; 2/3 of Fe–Fe at 3.06 Å, half of Fe–Mn at 3.58 Å and half of Mn–Mn at 3.74 Å, −212; parallel, 0. With each relaxed and with the full k-points, this state lies 339 meV per Mn or Fe atom below parallel spins. The list leaves out further states, from −206 up.", "Band gap (BEEF-vdW): none, as the valence and conduction bands overlap, by at least 0.11 eV. The density of states at the Fermi level, averaged over about 0.1 eV, is 0.14 per eV per atom. Its spin polarisation is 100%, in favour of the minority spin. It is a half-metal: the majority spin has a gap of 2.81 eV, with the Fermi level 0.39 eV above the gap's lower edge."]}, "run_times": {"this_calculation": ["VASP, BEEF-vdW single point, 22 runs (14 atoms, spin-polarised): from 55 s (5×5×5 k-mesh, light settings) to 4.7 min (4×4×4 k-mesh, light settings) on 16 vCPUs, summing to 59 min.", "VASP, BEEF-vdW single point, 2 runs (28 atoms, spin-polarised, light settings): 3.0 min (64 k-points) and 7.6 min (54 k-points) on 32 vCPUs (AMD EPYC).", "The learned potential PET-OMat, finite-difference Hessian to precondition DFT's relaxation, 2 runs (14 atoms): 8 to 9 s each on 4 vCPUs (AMD EPYC).", "VASP, BEEF-vdW relaxation, 2 runs (14 atoms, 5×5×5 k-mesh, spin-polarised, 4 steps): 8.0 to 8.7 min each on 16 vCPUs (AMD EPYC).", "VASP, BEEF-vdW single point with band energies (14 atoms, 7×7×7 k-mesh, bands at 175 k-points, spin-polarised): 20 min on 16 vCPUs (AMD EPYC).", "Together these used 31 vCPU-hours."]}}